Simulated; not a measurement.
{"formula": "Sr3CaHf4O12", "space_group": "Pm", "property": "point defect", "of": {"defect": "La on Sr's site", "site": ["Sr", "1a", 0.4846, 0, 0.507]}, "method": {"name": "HSE06 supercell at one k-point, with the atoms held where r²SCAN left them after a search in PBEsol, and corrected for its size", "program": "VASP 6.6.1, with our DFT code for the band gap and the permittivities, and pydefect 0.10.1 for the correction"}, "notes": ["Charges from +1 to −1 were calculated, in a supercell of 80 atoms whose images lie 11.4 Å apart. There, at one mean-value k-point, away from Γ, VASP relaxed twelve defect structures with PBEsol, and then, with r²SCAN, the best at each charge that the defect held. A relaxation stops, often at its first step in the second functional, once it is predicted to gain under 4 meV more in the first or 8 meV in the second, and that gain is counted. One that runs out of steps may have up to 50 meV left. The size correction (after Kumagai and Oba) uses a static permittivity of 26 to 33 by axis. Of three sites it is on the one that is lowest at a charge of +1, by 0.04 and 0.04 eV in PBEsol. Its other charges were started only there, and on another site its levels may differ.", "Only the nearest neighbours are listed, so longer bonds may be left out.", "The remaining notes are on the crystal's structure and ground state.", "The gap in r²SCAN is typically 20 to 30% too narrow, by our tests."], "caution": "Some of these results are doubtful; see the notes after them.", "values": {"host_band_gap_eV": 5.91, "stable_charges": null, "transition_levels": [{"charges": "+1/0", "above_valence_band_eV": null, "below_conduction_band_eV": null}]}, "structure": {"cell": {"a": 5.718, "b": 8.121, "c": 5.782, "beta": 90.16}, "sites": [["Sr", "1a", 0, 0, 0], ["Sr", "1a", 0.4846, 0, 0.507], ["Sr", "1b", 0.4981, 0.5, 0.4436], ["Ca", "1b", 0.9856, 0.5, 0.9306], ["Hf", "2c", 0.4928, 0.2525, 0.9738], ["Hf", "2c", 0.9938, 0.2519, 0.4712], ["O", "1a", 0.5635, 0, 0.9655], ["O", "1a", 0.9202, 0, 0.4485], ["O", "1b", 0.0655, 0.5, 0.5124], ["O", "1b", 0.3994, 0.5, 0.9856], ["O", "2c", 0.2092, 0.2093, 0.757], ["O", "2c", 0.2846, 0.2158, 0.2631], ["O", "2c", 0.7085, 0.2872, 0.6882], ["O", "2c", 0.7877, 0.3009, 0.1794]], "relaxed_in": "r²SCAN", "starting_structure": "a calculated one from the Materials Project"}, "ground_state": {"method": "r²SCAN", "program": "our DFT code", "energy_above_hull_meV_per_atom": 8, "magnetic_order": "none"}, "notes_on_the_results": {"notes": ["VASP then ran HSE06 on two of the defect's structures and on the perfect cell, with the atoms held. Those are the states that were stable in r²SCAN or might become so, with any other spin that lay lowest in PBEsol but that neither of the two could hold, and the hybrid hasn't tested any other charge. The valence-band top is the perfect cell's highest level, moved by r²SCAN's step from its k-point to the true top, and the gap of 5.9 eV is HSE06's by our DFT code. These values leave out spin–orbit coupling, which narrows the ground state's gap by 0.09 eV.", "The study in r²SCAN has these doubts. At a charge of 0 the electron settles on La, whose empty 4f levels r²SCAN puts too low, so that charge's energy and levels aren't settled. The hybrid ran only on its structures, so a level beside a charge of 0 isn't settled here either.", "As the Fermi level rises through the gap, the defect's charge seems to go from +1 to 0. (+1/0) isn't settled: at a charge of 0, the study in r²SCAN, with self-interaction taken out, traps its electron, and the hybrid binds it less than that study does, and by under 0.6 eV if at all, on a structure from that study. It isn't known whether the defect can turn negative.", "Counting from the valence-band top, the study from r²SCAN's energies, in the same gap, has (+1/0) at 5.32 eV. That study's energy at a charge of 0 isn't plain r²SCAN's, whose self-interaction tends to spread a carrier. The trapped electron's energy is taken from its orbital, as calculated in the same structure without that carrier. Not all of that study's levels are settled.", "At a charge of +1, it has 8 O at 2.46 to 2.79 Å, where Sr had 8 O at 2.51 to 2.86 Å.", "With self-interaction taken out, the study in r²SCAN traps an electron 0.59 eV from the conduction-band bottom, at a charge of 0. Methods can differ by half an eV or more on such a carrier, even on one structure.", "Where La has a partly filled d or f shell, its levels are less sure, since its structures and spins come from semilocal functionals, and a hybrid too can misplace such a shell. At a charge of −1 the extra electrons spread widely from each of the search's usual starting structures that settled in PBEsol, whose conduction band lies too low. So four distorted starting structures were relaxed again at a k-point where that band lies 0.17 eV higher. None gave a settled structure with those electrons localised in the gap. A DX centre isn't ruled out.", "These further numbers aren't settled. A state at a charge of 0 isn't counted, since a carrier is bound less than in r²SCAN with its self-interaction taken out. If it is counted, then by HSE06's own states, at +1 and 0, (+1/0) lies 0.27 eV inside the conduction band.", "No starting structure put a second electron into the first one's distortion, so a state with two may lie lower than any here, which would deepen its level or add one.", "HSE06 often makes so wide a gap too narrow, by a few tenths of an eV or, in the widest, by over 2 eV, so levels may lie further from one edge or both than is given, and one just inside the true gap may be missed."], "on_the_method": {"known_error": "Twenty donors' levels were 0.13 eV from measured ones on average, but the eight deeper than 0.1 eV were 0.3 off and the worst 1.2."}}, "run_times": {"this_property": ["Our DFT code, r²SCAN single point (20 atoms, 36 k-points): 29 s on 4 vCPUs (Intel Xeon).", "Our DFT code, HSE06 single point with band energies (20 atoms, 24 k-points, bands at 1 k-point): 89 s on 16 vCPUs (Intel Xeon).", "Our DFT code, r²SCAN single point with band energies (20 atoms, 64 k-points, bands at 4 k-points): 43 s on 4 vCPUs (Intel Xeon).", "Our DFT code, r²SCAN DFPT Γ-point phonons, permittivity and Born charges with their ground state (20 atoms, 36 k-points, further k-points of its own for the field's response): 1.8 min on 16 vCPUs (Intel Xeon).", "pydefect, finite-size charge corrections, 19 runs: 1 to 3 s each on 4 vCPUs, summing to 36 s.", "Its runs, timed or not, include those on the perfect crystal, and the semilocal search for the defect's structures."]}}